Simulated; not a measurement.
{"material": "amorphous SiO₂/largely crystalline HfO₂ with an oxide layer of 75% Lu and 25% Pm", "family": "dipole layers between amorphous silica and largely crystalline hafnia", "design": {"dopant": "Pm", "codopant": "Lu", "share": 75}, "added_cations_1e14_per_cm2": {"Lu": 5.44, "Pm": 1.81}, "method": "Learned potentials made this structure. NEP89 quenched the two films, and PET-MAD relaxed them, and then, with every mass set to 25 u, melted the middle of the stack at 5000 K, held it at 3200 K for 4.5 ps, cooled it to 1400 K in 9 ps and then to 100 K, and relaxed it. r²SCAN in our DFT code at 500 eV (PAW, Γ point, dipole correction) then relaxed it for up to 12 steps, towards 0.12 eV/Å. Atoms tagged 0 stayed where the potentials put them, and those tagged 2 moved as one body. The undoped stacks' and crystalline oxides' values were calculated beforehand in our DFT code, with the same PAW files. A threshold shift is the vacuum step of a blank, which is the same stack with a layer of HfO₂, less this stack's. The learned potential is poor for open 4f shells, so it melted La in place of Pm, and only the DFT relaxation tells the two apart. There Pm is trivalent, with its 4f electrons held in the core, so their levels are left out of the gap.", "check_against_measurements": "This method missed its check: for six elements, differences between mean shifts were 0.32 V off, where 0.25 was allowed and predicting no change gives 0.44. That supports a large change's direction, and not its size. The other quantities are unchecked. No measured shift was compared for Lu. No measured shift was compared for Pm.", "limits": "There is no silicon channel, gate metal or fixed charge, and the layer was put at the interface by hand. The potentials have no explicit long-range electrostatics. PET-MAD's energies favour large dipoles more than r²SCAN's do, so it probably exaggerates differences between layers. The slab's free faces can set its gap. The melt's height is fixed by an assumed volume for each oxide, which the added thickness mostly repeats.", "note": "This is one small glass. Its step scatters from glass to glass by 0.6 to 1.2 V, depending on the layer, so only the mean of many is a prediction. A state's shares are as our DFT code divides it among the atoms, and another division would give other shares.", "caution": "Some of these results are doubtful; see the notes after them.", "zero_of_the_shifts": "The blank only adds HfO₂ to HfO₂, which should shift nothing, yet its vacuum step lies 0.26 ± 0.05 V from that of the stack with no layer, for an unknown cause. So the zero of these shifts is unsure by about that much, and those from the blank were mostly more negative than the measured ones.", "threshold_shift_of_all_cells_V": {"mean": -0.288, "standard_error": 0.068, "cells": 128, "mean_from_the_stack_with_no_layer": -0.024}, "r2SCAN": {"vacuum_step_hafnia_less_silica_eV": -0.853, "slab_gap_eV": 3.933, "highest_filled_state_shares": {"O": 0.93, "Si": 0.0, "Hf": 0.02, "Lu": 0.04, "Pm": 0.01}, "lowest_empty_state_shares": {"O": 0.66, "Si": 0.18, "Hf": 0.06, "Lu": 0.07, "Pm": 0.03}, "threshold_shift_V": -0.739, "largest_force_left_eV_per_angstrom": 0.684, "dopants": {"Lu": {"effective_coordination_number": 5.2, "oxygen_bond_angstrom": 2.215, "share_of_its_oxygens_on_Si": 0.43, "share_of_its_oxygens_on_Hf": 0.6}, "Pm": {"effective_coordination_number": 6.03, "oxygen_bond_angstrom": 2.377, "share_of_its_oxygens_on_Si": 0.33, "share_of_its_oxygens_on_Hf": 0.58}}, "Si_O_Si_bridges": 40, "oxygens_on_one_Si": 16, "O_O_bonds": 0}, "structure_from_the_learned_potentials": {"cell_angstrom": [10.5, 10.5, 29.0], "elements": "O O O Si O Si O Si O O O Si Si O Si O Si O O Si O O O Si Si O O O Si Si O Si O Si O Si O Si O Si O O Si O Si O O O O Si O O O O O O O O O O Si O Si O Si O O O O O Si O O O O O Hf O Hf Hf Hf Hf O O O O Hf O O Hf O O Hf O O Hf O O Hf O O O Hf O O O O Hf O Hf Hf O O O Hf O Hf O Hf O Hf O O Hf O O O O O O O O O O Hf Hf O Hf O Hf O O Hf O Lu Lu O Lu O Lu O O O O O Lu Pm Lu O O O Pm O O", "tags": "00010110010111000001011011011100011010101001101101001010110000110101000111112111221121212222221222112111212122122211121211122221211211212212211211111111111111111111", "positions_angstrom": [[5.747, 2.725, 7.637], [1.735, 3.892, 5.668], [0.318, 4.396, 7.815], [6.2, 3.151, 9.111], [6.294, 5.914, 7.497], [6.32, 2.73, 14.345], [2.439, 4.451, 9.783], [0.259, 4.372, 6.187], [9.318, 0.576, 5.407], [6.313, 5.652, 12.513], [5.131, 6.697, 5.401], [6.013, 6.548, 11.26], [0.911, 4.806, 9.31], [8.593, 2.172, 11.841], [8.843, 1.992, 6.067], [10.344, 5.91, 5.784], [7.461, 5.685, 8.599], [9.013, 8.357, 6.046], [1.593, 8.544, 7.771], [6.69, 9.334, 10.924], [6.5, 4.325, 5.446], [8.255, 9.288, 10.737], [0.678, 1.74, 12.037], [5.953, 2.95, 6.048], [1.529, 8.021, 9.342], [7.725, 9.219, 13.98], [3.918, 0.04, 8.633], [10.462, 3.834, 10.345], [9.099, 8.731, 14.63], [4.271, 8.964, 8.965], [9.634, 3.344, 5.577], [9.035, 6.769, 6.248], [1.346, 0.962, 8.439], [3.834, 4.696, 10.628], [4.748, 2.901, 14.861], [6.416, 5.857, 5.868], [5.767, 7.832, 20.031], [2.049, 9.017, 6.288], [6.669, 1.942, 10.059], [10.226, 0.905, 8.47], [7.071, 6.433, 9.991], [4.352, 7.884, 7.74], [3.193, 3.701, 6.396], [0.968, 6.449, 9.387], [9.306, 9.184, 18.978], [0.735, 9.336, 5.431], [3.069, 8.328, 9.863], [4.506, 6.184, 10.663], [9.304, 1.963, 7.636], [7.01, 1.742, 11.625], [8.743, 6.346, 7.821], [9.842, 10.011, 7.743], [0.157, 8.482, 18.388], [4.4, 3.028, 5.483], [5.747, 9.186, 9.6], [3.531, 5.275, 6.877], [4.933, 3.796, 9.837], [3.645, 4.17, 12.147], [7.236, 1.981, 5.732], [2.794, 10.474, 6.396], [9.833, 9.723, 6.143], [7.792, 6.409, 5.293], [10.071, 2.413, 11.087], [6.431, 0.203, 11.854], [3.943, 6.858, 6.504], [9.832, 1.145, 10.008], [7.516, 4.09, 8.916], [0.623, 8.88, 10.324], [2.828, 7.73, 5.69], [3.059, 2.506, 7.518], [2.815, 0.906, 7.748], [6.146, 2.612, 12.686], [2.267, 7.882, 19.874], [7.748, 4.948, 17.681], [7.932, 9.868, 18.3], [3.596, 5.271, 17.827], [0.49, 5.501, 23.276], [4.025, 10.314, 17.849], [0.658, 1.381, 19.663], [4.015, 6.474, 19.576], [2.242, 8.165, 22.172], [7.489, 5.502, 23.276], [1.623, 0.072, 16.797], [9.176, 2.58, 20.022], [7.491, 6.754, 21.693], [1.863, 1.76, 14.796], [9.24, 8.165, 22.175], [5.785, 0.016, 19.604], [7.488, 4.03, 21.889], [5.737, 2.914, 22.179], [0.489, 9.28, 21.889], [9.238, 4.354, 23.704], [7.491, 0.249, 23.282], [7.488, 1.503, 21.701], [7.157, 7.44, 17.775], [0.49, 0.248, 23.283], [5.744, 9.602, 23.704], [2.24, 4.352, 23.706], [2.178, 3.987, 18.467], [2.335, 2.676, 20.093], [7.492, 9.283, 21.885], [5.691, 5.3, 19.509], [7.399, 6.377, 19.468], [2.053, 7.893, 16.513], [5.735, 1.546, 23.655], [3.687, 2.459, 17.87], [2.238, 6.794, 23.644], [0.5, 6.552, 19.528], [5.74, 6.797, 23.646], [3.988, 5.501, 23.275], [7.445, 1.22, 19.636], [3.986, 4.028, 21.886], [9.238, 9.6, 23.707], [9.241, 1.544, 23.655], [2.315, 9.047, 18.053], [6.149, 9.765, 16.295], [3.549, 6.672, 16.058], [2.237, 1.542, 23.657], [7.861, 0.525, 16.351], [5.737, 4.356, 23.701], [0.389, 0.5, 15.324], [2.196, 0.14, 19.595], [7.471, 1.988, 17.78], [2.238, 2.911, 22.181], [0.489, 6.753, 21.691], [3.99, 6.754, 21.691], [2.242, 9.599, 23.702], [4.558, 7.533, 14.516], [9.242, 6.795, 23.648], [4.169, 7.793, 17.99], [2.203, 5.365, 19.963], [0.489, 1.501, 21.699], [5.776, 2.49, 19.958], [9.259, 5.484, 19.761], [9.238, 2.914, 22.18], [4.038, 1.206, 19.501], [3.987, 1.502, 21.699], [5.742, 8.165, 22.172], [8.939, 7.997, 20.03], [3.992, 0.249, 23.282], [3.994, 9.281, 21.888], [9.618, 0.073, 19.756], [5.826, 9.011, 18.167], [0.49, 4.028, 21.889], [4.827, 5.142, 13.941], [3.515, 1.06, 16.045], [4.057, 0.273, 14.121], [10.006, 9.943, 11.584], [6.916, 1.332, 14.813], [7.563, 6.087, 15.91], [2.973, 5.235, 14.949], [5.494, 5.742, 16.05], [0.598, 5.216, 17.985], [0.676, 2.594, 18.099], [7.038, 4.071, 14.851], [9.395, 3.842, 18.3], [3.051, 2.026, 12.941], [5.61, 9.303, 14.117], [10.323, 9.56, 13.757], [9.092, 7.18, 14.952], [9.506, 1.677, 15.938], [5.632, 3.91, 17.511], [6.044, 8.123, 11.831], [9.341, 9.615, 16.025]]}, "structure_after_r2SCAN": {"cell_angstrom": [10.5, 10.5, 29.0], "elements": "O O O Si O Si O Si O O O Si Si O Si O Si O O Si O O O Si Si O O O Si Si O Si O Si O Si O Si O Si O O Si O Si O O O O Si O O O O O O O O O O Si O Si O Si O O O O O Si O O O O O Hf O Hf Hf Hf Hf O O O O Hf O O Hf O O Hf O O Hf O O Hf O O O Hf O O O O Hf O Hf Hf O O O Hf O Hf O Hf O Hf O O Hf O O O O O O O O O O Hf Hf O Hf O Hf O O Hf O Lu Lu O Lu O Lu O O O O O Lu Pm Lu O O O Pm O O", "tags": "00010110010111000001011011011100011010101001101101001010110000110101000111112111221121212222221222112111212122122211121211122221211211212212211211111111111111111111", "positions_angstrom": [[5.747, 2.725, 7.637], [1.735, 3.892, 5.668], [0.318, 4.396, 7.815], [6.22, 3.144, 9.08], [6.294, 5.914, 7.497], [5.98, 2.515, 14.091], [2.469, 4.527, 9.568], [0.259, 4.372, 6.187], [9.318, 0.576, 5.407], [6.393, 5.71, 12.721], [5.131, 6.697, 5.401], [6.043, 6.472, 11.375], [0.899, 4.828, 9.287], [8.507, 2.272, 11.731], [8.843, 1.992, 6.067], [10.344, 5.91, 5.784], [7.461, 5.685, 8.599], [9.013, 8.357, 6.046], [1.593, 8.544, 7.771], [6.727, 9.263, 10.876], [6.5, 4.325, 5.446], [8.29, 9.098, 10.71], [0.521, 1.668, 12.06], [5.953, 2.95, 6.048], [1.539, 8.02, 9.346], [7.219, 9.061, 14.342], [3.918, 0.04, 8.633], [10.506, 3.815, 10.335], [8.722, 8.524, 14.674], [4.278, 8.963, 8.957], [9.634, 3.344, 5.577], [9.035, 6.769, 6.248], [1.346, 0.962, 8.439], [3.78, 4.581, 10.522], [4.416, 2.866, 14.467], [6.416, 5.857, 5.868], [5.096, 7.218, 19.607], [2.049, 9.017, 6.288], [6.644, 1.864, 9.93], [10.226, 0.905, 8.47], [6.999, 6.359, 10.028], [4.352, 7.884, 7.74], [3.193, 3.701, 6.396], [0.912, 6.472, 9.411], [8.624, 8.531, 18.408], [0.735, 9.336, 5.431], [3.098, 8.279, 9.857], [4.464, 6.026, 10.999], [9.304, 1.963, 7.636], [6.969, 1.714, 11.499], [8.743, 6.346, 7.821], [9.842, 10.011, 7.743], [-0.519, 7.674, 17.96], [4.4, 3.028, 5.483], [5.77, 9.156, 9.564], [3.531, 5.275, 6.877], [4.987, 3.895, 9.728], [3.432, 3.822, 11.88], [7.236, 1.981, 5.732], [2.794, 10.474, 6.396], [9.833, 9.723, 6.143], [7.792, 6.409, 5.293], [10.009, 2.412, 11.053], [6.55, 0.149, 11.758], [3.943, 6.858, 6.504], [9.792, 1.116, 9.997], [7.516, 4.09, 8.916], [0.678, 8.927, 10.328], [2.828, 7.73, 5.69], [3.059, 2.506, 7.518], [2.815, 0.906, 7.748], [6.035, 2.612, 12.438], [1.597, 7.196, 19.5], [7.116, 4.516, 17.296], [7.173, 9.364, 17.909], [2.94, 4.661, 17.277], [-0.174, 4.864, 22.846], [3.333, 9.609, 17.724], [0.045, 0.722, 19.22], [3.364, 5.816, 19.145], [1.577, 7.528, 21.742], [6.825, 4.865, 22.846], [1.02, -0.414, 16.758], [8.529, 1.934, 19.542], [6.827, 6.117, 21.263], [1.406, 1.502, 14.967], [8.576, 7.528, 21.745], [5.137, -0.574, 19.329], [6.824, 3.393, 21.459], [5.073, 2.277, 21.749], [-0.175, 8.643, 21.459], [8.574, 3.717, 23.274], [6.827, -0.388, 22.852], [6.824, 0.866, 21.271], [6.55, 6.988, 17.342], [-0.174, -0.389, 22.853], [5.08, 8.965, 23.274], [1.576, 3.715, 23.276], [1.561, 3.333, 17.953], [1.696, 2.068, 19.627], [6.828, 8.646, 21.455], [5.045, 4.707, 18.997], [6.784, 5.79, 18.998], [1.501, 7.519, 16.045], [5.07, 0.909, 23.225], [3.212, 1.839, 17.455], [1.574, 6.157, 23.214], [-0.172, 5.828, 19.097], [5.075, 6.16, 23.216], [3.324, 4.864, 22.845], [6.738, 0.696, 19.224], [3.322, 3.391, 21.456], [8.574, 8.963, 23.277], [8.577, 0.907, 23.225], [1.615, 8.402, 17.791], [5.173, 9.596, 16.031], [2.94, 6.232, 15.651], [1.573, 0.905, 23.227], [7.136, 0.066, 16.006], [5.073, 3.719, 23.271], [-0.192, 0.434, 15.448], [1.562, -0.507, 19.385], [6.616, 1.548, 17.412], [1.573, 2.274, 21.751], [-0.175, 6.116, 21.261], [3.326, 6.117, 21.261], [1.578, 8.962, 23.272], [4.004, 7.274, 14.189], [8.578, 6.158, 23.218], [3.513, 7.156, 17.604], [1.575, 4.686, 19.464], [-0.175, 0.864, 21.269], [5.097, 1.909, 19.619], [8.611, 4.826, 19.326], [8.574, 2.276, 21.75], [3.397, 0.619, 19.184], [3.322, 0.866, 21.269], [5.078, 7.528, 21.742], [8.188, 7.432, 19.555], [3.328, -0.388, 22.852], [3.33, 8.644, 21.458], [9.1, -0.616, 19.145], [5.145, 8.465, 17.882], [-0.174, 3.391, 21.459], [4.372, 5.066, 13.476], [3.056, 0.267, 15.923], [3.517, 0.063, 13.772], [9.974, 9.904, 11.598], [6.26, 0.986, 14.468], [7.053, 5.711, 15.472], [2.442, 4.893, 14.356], [4.949, 5.361, 15.594], [-0.055, 4.525, 17.511], [0.07, 1.913, 17.589], [6.872, 3.618, 14.817], [8.687, 3.132, 17.708], [2.586, 2.081, 13.181], [5.053, 9.079, 13.851], [9.811, 9.523, 13.801], [8.719, 6.954, 14.739], [8.686, 1.438, 15.811], [5.037, 3.483, 16.978], [5.996, 8.098, 11.806], [8.937, 9.348, 16.112]]}, "notes_on_the_results": {"known_limit": "Where our DFT code holds a lanthanide's 4f shell in the core, it uses pslibrary's PAW files with an added f projector. That projector was set by agreement with VASP, so a repeat in VASP isn't wholly independent. "}, "run_times": ["melt and quench of 2 cells with the learned potential PET-MAD, 64 runs (164 atoms): 2,552 to 5,030 s each on 4 vCPUs (AMD EPYC, Intel Xeon).", "r²SCAN relaxation in our DFT code, 128 runs (164 atoms): 147 to 1,136 s each on 16 vCPUs (AMD EPYC, Intel Xeon).", "HSE06 single point in our DFT code, 4 runs (164 atoms): 464 to 1,301 s each on 16 vCPUs (AMD EPYC, Intel Xeon)."]}